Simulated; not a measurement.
{"formula": "RbSO2F", "space_group": "P2_1/m", "property": "band gap under pressure", "method": {"name": "r²SCAN, from cells of slightly less and more volume with the shape and atoms relaxed, at 0 K", "program": "dft", "known_error": "In our tests of r²SCAN on nine mostly stiff crystals without moments, the gap's dE/d ln V was on average 1.0 eV from the measured one and its dE/dP 7 meV per GPa, though a soft crystal's error per GPa can be many times that."}, "notes": ["The remaining notes are on the crystal's structure and ground state.", "The gap in r²SCAN is typically 20 to 30% too narrow, by our tests."], "structure": {"cell": {"a": 4.78, "b": 5.918, "c": 7.058, "beta": 106.19}, "sites": [["Rb", "2e", 0.1623, 0.25, 0.2852], ["S", "2e", 0.3966, 0.25, 0.8243], ["O", "4f", 0.3308, 0.0447, 0.7026], ["F", "2e", 0.7831, 0.25, 0.8737]], "relaxed_in": "r²SCAN", "starting_structure": "a calculated one from the Materials Project"}, "values": {"gap_slope_with_pressure_meV_per_GPa": -71.9, "gap_slope_with_log_volume_eV": 1.23, "least_direct_gap_slope_with_log_volume_eV": 1.23, "hydrostatic_bulk_modulus_GPa": 17.2}, "ground_state": {"method": "r²SCAN", "program": "dft", "energy_above_hull_meV_per_atom": 53, "band_gap_eV": 4.63, "magnetic_order": "none"}, "notes_on_the_results": {"notes": ["With 2% less and more volume (steps of 0.02 in ln V), and the shape and atoms relaxed, the pressure changes by +0.37 and −0.32 GPa, which is a bulk modulus of 17.2 GPa. Each 1% of volume changes a by 0.22%, b by 0.30% and c by 0.53%, and the angles too.", "The r²SCAN gap changes by −24 meV when squeezed and by +25 meV when stretched, so dE/d ln V is 1.23 eV and dE/dP is −71.9 meV per GPa.", "The gap stays direct, so the least direct gap has nearly the same slope."]}, "run_times": {"this_property": ["r²SCAN relaxation in a fixed cell, 7 runs (10 atoms, 200 k-points): from 7 s (1 step) to 18 s (7 steps) on 16 vCPUs (AMD EPYC), summing to 96 s.", "r²SCAN single point with band energies, 3 runs (10 atoms, 48 k-points): from 14 s to 15 s (both of those: bands at 55 k-points) on 4 vCPUs (AMD EPYC), summing to 43 s.", "Together these used 28 vCPU-minutes."]}}